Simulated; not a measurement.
{"formula": "ScAl3", "space_group": "Pm-3m", "property": "dilute substitutional solute", "of": {"solute": "Mo"}, "method": {"name": "r²SCAN supercell, relaxed in a fixed cell and corrected for its strain", "program": "dft", "known_error": "In pure non-magnetic metals, plain r²SCAN missed 22 measured heats of solution by 0.13 eV on average and up to 0.5, 32 changes of volume by 0.6 Å³ and up to 3.8, with transition metals' the worst, and 18 bindings with a vacancy by 0.07 eV and up to 0.2, and all three heats at saturation were 0.3 to 0.7 eV too high; no compound was checked."}, "notes": ["One atom of Mo took the place of one of Sc or Al in a supercell of 48 atoms that repeats every 10.0 Å, and the atoms were relaxed in the fixed cell. Each of two unlike sites was calculated.", "No site between the atoms was calculated. Each relaxation kept its starting symmetry, so a lower form with less would have been missed. Zero-point motion and the entropy of vibrations are left out."], "caution": "The crystal's structure or ground state is in some doubt; see the notes after the results.", "values": {"replaces": "Sc", "heat_of_solution_from_its_element_eV": -0.34, "chemical_potential_of_the_replaced_atom_for_that_heat_from_its_element_eV": -1.92, "replaces_at_saturation": "Al", "heat_of_solution_at_saturation_eV": 0.98, "change_of_volume_Å3_per_solute_atom": -10.4, "strongest_binding_with_a_neighbouring_vacancy_that_is_not_rare_at_that_chemical_potential_eV": 0.17, "that_vacancy_is_of": "Sc"}, "structure": {"cell": {"a": 4.086}, "sites": [["Sc", "1a", 0, 0, 0], ["Al", "3c", 0, 0.5, 0.5]], "relaxed_in": "r²SCAN", "starting_structure": "a calculated one from the Materials Project"}, "ground_state": {"method": "r²SCAN", "program": "dft", "energy_above_hull_meV_per_atom": 0, "magnetic_order": "none"}, "notes_on_the_results": {"notes": ["Its heat of solution on Sc is −0.34 eV, counted from bcc Mo (space group Im-3m), so dissolving it gives off heat. That is for the growth of the host that favours the solute most, with a chemical potential, counted from the element at 0 K, of −1.92 eV for Sc, in equilibrium with elemental Al. It would be 0.51 eV on Al, in the growth that favours each. So those differences aren't site preferences. In a growth in which the host is poorest in Sc, the Mo prefers the site of Sc to that of Al by 1.18 eV. In a growth in which the host is poorest in Al, the Mo prefers the site of Al to that of Sc by 0.15 eV. At saturation the heat on Al is 0.98 eV, with chemical potentials, counted from the elements at 0 K, of −0.48 eV for Mo and −0.33 eV for Al, in equilibrium with solid ScAl₂ from the Materials Project and solid Mo₃Al₈ from the Materials Project. The higher that is, the less dissolves.", "Relaxing moves the nearest atoms: 12 Al by 0.05 Å inwards on average. By the cell's stress and the host's bulk modulus, each atom of Mo would shrink the crystal by 10.4 Å³, or 61% of a mean atom's volume. For the fixed cell's strain, 0.03 eV has been taken off its energy there. For so large a misfit, larger cells changed the heats by up to 0.2 eV in our tests. The Mo has next to no moment.", "Its binding energy with a vacancy of Sc at 4.09 Å is 0.17 eV, so they attract. There the Mo, which is on Sc, hardly moves towards the empty site or away. With other neighbours it is 0.36 eV for Al at 2.89 Å. Each is counted from the solute and the vacancy in cells of their own, with every cell corrected for its strain. A lone vacancy takes 0.53 eV on Sc and 1.52 eV on Al, in the growth for which the heat of solution is given. A kind that takes over 0.3 eV more than the cheapest is rare, and its binding doesn't count.", "The remaining notes are on the crystal's structure and ground state.", "Learned potentials relaxed some other structures of this formula and put them higher, and DFT didn't calculate them, so one may still be lower."]}, "run_times": {"this_property": ["Choice of a supercell: 2 s on 16 vCPUs (Intel Xeon).", "r²SCAN single point, 3 runs (4 atoms, 2,304 k-points): 13 to 18 s each on 4 vCPUs (AMD EPYC), summing to 48 s.", "r²SCAN single point, 14 runs: from 25 s (48 atoms, 3×3×3 k-mesh, spin-polarised) to 2.5 min (47 atoms, 192 k-points) on 16 vCPUs (AMD EPYC), summing to 14 min.", "r²SCAN relaxation in a fixed cell, 12 runs (3×3×3 k-mesh): from 14 s (48 atoms, 3 steps) to 33 s (47 atoms, 5 steps) on 16 vCPUs (AMD EPYC), summing to 4.7 min.", "Together these used 5.1 vCPU-hours.", "Its runs, timed or not, include those on the perfect crystal, but not any shared ones behind its elements' energies and its competing phases."]}}